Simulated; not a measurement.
{"formula": "BaZrF6", "space_group": "Cmme", "property": "Bader charges", "method": {"name": "r²SCAN, with Bader's analysis of the density", "program": "our DFT code", "known_error": "In our tests on over 100 crystals, our DFT code's and VASP's mean charges of an element differed by 0.01 e in the median, and by about 0.3 e at most, in perchlorates, where our DFT code's match a calculation with all the electrons."}, "notes": ["A Bader charge is not an oxidation state: in a salt it's usually smaller, and in an alloy it also counts how the atoms share the space.", "Our own script averages the atoms' charges, and gives any maximum of the density on a bond between two like atoms of a non-metal or metalloid to those atoms.", "The remaining notes are on the crystal's structure and ground state.", "A real form can lie above another if it is made at high pressure or temperature. DFT can also misrank two forms, as r²SCAN puts rutile above anatase, and hcp Co above bcc.", "The gap of a halide in r²SCAN is typically 25 to 35% too narrow, by our tests."], "structure": {"cell": {"a": 7.626, "b": 11.514, "c": 5.464}, "sites": [["Ba", "4g", 0, 0.25, 0.4377], ["Zr", "4a", 0.25, 0, 0], ["F", "8m", 0, 0.0658, 0.1586], ["F", "16o", 0.1924, 0.1265, 0.7518]], "relaxed_in": "r²SCAN", "starting_structure": "a measured one from the Crystallography Open Database"}, "values": {"mean_charges_e": {"Ba": 1.77, "Zr": 2.9, "F": -0.78}, "mean_basin_volumes_Å3": {"Ba": 23.5, "Zr": 9.3, "F": 14.3}}, "ground_state": {"method": "r²SCAN", "program": "our DFT code", "energy_above_hull_meV_per_atom": 9, "magnetic_order": "none"}, "notes_on_the_results": {"notes": ["The remaining notes are on the crystal's structure and ground state.", "The crystal lies 9 meV per atom above another structure of this formula, a measured one (COD 2106543) in space group P2_1/c."]}, "run_times": {"this_property": ["Our DFT code, r²SCAN single point with Bader charges (16 atoms, 192 k-points): 16 s on 4 vCPUs (AMD EPYC)."]}}